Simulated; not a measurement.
{"material": "monolayer MoSi₂N₄ on TiSe₂", "family": "contacts to monolayer semiconductors", "design": {"channel": "MoSi2N4", "contact": "TiSe2", "face": null}, "system": "monolayer MoSi₂N₄ on TiSe₂", "channel": "MoSi₂N₄", "contact": "TiSe₂", "contact_structure": "1T", "contact_face": "(0001)", "method": "One unstrained sheet on a slab of the contact, relaxed in r²SCAN+rVV10 by our DFT code, with 0.1 eV of Gaussian smearing, from a structure that the learned potential PET-MAD had chosen and relaxed. The free sheet's HSE06 band edges, with spin–orbit shifts from r²SCAN in VASP, are placed by the electrostatic potential at the sheet's innermost atoms. The values are the cells' weighted mean.", "check_against_measurements": {"summary": "Against published spectra of 18 monolayers on clean conductors (such as those of Bruix et al.), hole barriers were 0.20 eV off (root mean square, and 0.64 at worst), and the change from one channel to another 0.13 eV off, while three monolayer transistors' electron barriers (Xing et al. and Liu et al.) were 0.16 to 0.63 eV under the calculated ones. The change from one contact to another is much less sure: in those spectra it was 0.23 eV off, no better than predicting no change (0.20), and in devices, mostly of thicker flakes that were calculated as one sheet, it was 0.34 eV off against 0.42, a gain that rests on one laboratory's series, with only 5 of 14 large calculated changes measured at half their size or more. One more measured contact gave no result, as its relaxation didn't settle. A later comparison, with one spectrum each of MoSSe, WSSe, PtTe₂, phosphorene, arsenene and PbI₂ (such as that of Sakano et al.), was worse: their hole barriers were 0.38 eV off (0.73 for phosphorene), and a change of channel 0.41 eV, against 0.73 for predicting none. Beyond those, only the dichalcogenides of Mo and W, PtSe₂, InSe and GaSe were compared. The other properties, the metallic compounds and most of the other contacts weren't.", "properties": {"electron barrier": {"bar": "missed, with an error of 0.23 eV in a change of contact in spectra, against 0.20 for predicting no change, though it met the bar in devices and, over all the spectra, for a change of channel", "least_change_taken_as_resolved": "0.45 eV"}, "hole barrier": {"bar": "missed, with an error of 0.23 eV in a change of contact in spectra, against 0.20 for predicting no change, though it met the bar in devices and, over all the spectra, for a change of channel", "least_change_taken_as_resolved": "0.45 eV"}}, "failed": {"a barrier's change between two contacts, against spectra": "an error in a change of 0.23 eV, against a bar of 0.40 and 0.20 for predicting no change, though it beat that against devices"}}, "limits": "This is an ideal, clean and static contact to an undoped sheet, unlike a metal that is evaporated straight onto one. The free sheet's edges are moved rigidly, which leaves out the contact's screening of the gap and the mixing of their states. Barriers read from transistors can be far lower. Only pure Fe, Co and Ni have spin, and no charge density wave is looked for, though a contact's free top layer can relax into one. The sheet can shift one thin slab's work function by up to about 0.3 eV.", "definitions": "The electron barrier is the sheet's conduction edge less the Fermi level, and the hole barrier the Fermi level less its valence edge. The spacing is between the two facing planes of atoms. The work of separation parts the two without letting either relax.", "free_sheet": {"structure": "MoSi₂N₄ type (α₁)", "lattice_A": [2.889, 2.889], "ionisation_energy_eV": 5.873, "electron_affinity_eV": 3.496}, "values": {"electron_barrier_eV": 1.795, "hole_barrier_eV": 0.582, "work_function_of_slab_underside_eV": 5.444, "vacuum_level_change_on_adding_sheet_eV": -0.161, "rigid_work_of_separation_J_per_m2": 0.297, "spacing_between_outer_planes_A": 3.37}, "cells": [{"contact_thickness": "2 layers", "contact_strains": [-0.0203, -0.0203], "area_A2": 93.98, "weight": 1, "values": {"electron_barrier_eV": 1.795, "hole_barrier_eV": 0.582, "work_function_of_slab_underside_eV": 5.444, "vacuum_level_change_on_adding_sheet_eV": -0.161, "rigid_work_of_separation_J_per_m2": 0.297, "spacing_between_outer_planes_A": 3.37}, "largest_force_eV_per_A": 0.017, "structure_from_learned_potential": {"cell_A": [[-2.889, 10.009, 0.0], [-7.223, -7.507, 0.0], [0.0, 0.0, 33.771]], "symbols": ["Mo", "N", "Si", "N", "N", "Si", "N", "Mo", "N", "Si", "N", "N", "Si", "N", "Mo", "N", "Si", "N", "N", "Si", "N", "Mo", "N", "Si", "N", "N", "Si", "N", "Mo", "N", "Si", "N", "N", "Si", "N", "Mo", "N", "Si", "N", "N", "Si", "N", "Mo", "N", "Si", "N", "N", "Si", "N", "Mo", "N", "Si", "N", "N", "Si", "N", "Mo", "N", "Si", "N", "N", "Si", "N", "Mo", "N", "Si", "N", "N", "Si", "N", "Mo", "N", "Si", "N", "N", "Si", "N", "Mo", "N", "Si", "N", "N", "Si", "N", "Mo", "N", "Si", "N", "N", "Si", "N", "Se", "Se", "Se", "Se", "Se", "Se", "Se", "Se", "Se", "Ti", "Ti", "Ti", "Ti", "Ti", "Ti", "Ti", "Ti", "Ti", "Se", "Se", "Se", "Se", "Se", "Se", "Se", "Se", "Se", "Se", "Se", "Se", "Se", "Se", "Se", "Se", "Se", "Se", "Ti", "Ti", "Ti", "Ti", "Ti", "Ti", "Ti", "Ti", "Ti", "Se", "Se", "Se", "Se", "Se", "Se", "Se", "Se", "Se"], "positions_A": [[-9.152, 0.962, 23.27], [-9.153, 2.631, 24.53], [-9.153, 2.628, 26.264], [-7.708, 1.795, 26.77], [-9.154, 2.632, 22.01], [-9.154, 2.632, 20.268], [-7.71, 1.798, 19.782], [-10.597, 3.464, 23.268], [-10.597, 5.132, 24.529], [-10.597, 5.131, 26.263], [-9.152, 4.297, 26.768], [-10.598, 5.133, 22.007], [-10.596, 5.134, 20.264], [-9.153, 4.299, 19.774], [-12.041, 5.965, 23.269], [-12.042, 7.634, 24.531], [-12.042, 7.632, 26.265], [-10.597, 6.799, 26.769], [-12.041, 7.634, 22.015], [-12.038, 7.636, 20.276], [-10.594, 6.806, 19.781], [-7.708, 3.464, 23.266], [-7.709, 5.132, 24.528], [-7.708, 5.13, 26.262], [-6.264, 4.297, 26.769], [-7.708, 5.133, 22.003], [-7.706, 5.133, 20.258], [-6.259, 4.297, 19.775], [-9.151, 5.965, 23.266], [-9.152, 7.634, 24.529], [-9.153, 7.632, 26.264], [-7.708, 6.799, 26.769], [-9.151, 7.636, 22.008], [-9.148, 7.638, 20.265], [-7.705, 6.803, 19.774], [-10.596, 8.467, 23.27], [-10.597, 10.137, 24.531], [-10.597, 10.135, 26.265], [-9.152, 9.301, 26.77], [-10.596, 10.139, 22.013], [-10.595, 10.14, 20.273], [-9.151, 9.309, 19.781], [-6.264, 5.964, 23.266], [-6.264, 7.634, 24.529], [-6.264, 7.632, 26.264], [-4.819, 6.799, 26.77], [-6.263, 7.635, 22.008], [-6.26, 7.634, 20.266], [-4.814, 6.798, 19.783], [-7.707, 8.467, 23.268], [-7.708, 10.136, 24.53], [-7.708, 10.135, 26.264], [-6.263, 9.301, 26.769], [-7.707, 10.138, 22.01], [-7.704, 10.139, 20.27], [-6.262, 9.303, 19.778], [-9.152, 10.97, 23.27], [-9.153, 12.639, 24.53], [-9.153, 12.637, 26.264], [-7.708, 11.804, 26.769], [-9.153, 12.639, 22.009], [-9.151, 12.639, 20.267], [-7.706, 11.806, 19.778], [-3.374, 5.964, 23.271], [-3.375, 7.634, 24.531], [-3.374, 7.633, 26.265], [-1.929, 6.799, 26.771], [-3.375, 7.635, 22.015], [-3.373, 7.634, 20.276], [-1.927, 6.802, 19.793], [-4.819, 8.468, 23.27], [-4.819, 10.136, 24.53], [-4.819, 10.135, 26.264], [-3.374, 9.302, 26.77], [-4.82, 10.138, 22.01], [-4.819, 10.138, 20.269], [-3.376, 9.3, 19.784], [-6.263, 10.97, 23.269], [-6.264, 12.638, 24.53], [-6.264, 12.637, 26.264], [-4.818, 11.804, 26.769], [-6.264, 12.639, 22.009], [-6.261, 12.638, 20.268], [-4.817, 11.805, 19.776], [-7.708, 13.471, 23.269], [-7.709, 15.14, 24.53], [-7.708, 15.139, 26.264], [-6.263, 14.306, 26.77], [-7.708, 15.14, 22.01], [-7.704, 15.138, 20.269], [-6.256, 14.308, 19.783], [-1.934, 6.682, 16.369], [-4.345, 4.182, 16.368], [-0.969, 3.338, 16.361], [-6.744, 1.678, 16.366], [-3.377, 0.844, 16.367], [-0.001, 0.014, 16.362], [-5.788, -1.666, 16.362], [-5.309, 7.524, 16.364], [-7.712, 5.017, 16.367], [-2.425, 4.711, 14.824], [-4.83, 2.209, 14.819], [-1.462, 1.374, 14.813], [-7.24, -0.295, 14.822], [-3.871, -1.123, 14.815], [-3.387, 8.051, 14.822], [-6.276, -3.632, 14.81], [-5.796, 5.549, 14.819], [-8.197, 3.045, 14.816], [-7.714, -2.216, 13.265], [-2.895, 2.79, 13.265], [-6.746, -5.556, 13.258], [-5.305, 0.287, 13.264], [-1.931, -0.551, 13.263], [-8.673, 1.118, 13.267], [-4.339, -3.05, 13.26], [-3.856, 6.125, 13.268], [-6.263, 3.624, 13.264], [-1.926, 6.672, 10.104], [-4.334, 4.17, 10.104], [-0.963, 3.336, 10.104], [-6.742, 1.668, 10.104], [-3.371, 0.834, 10.104], [0.0, 0.0, 10.104], [-5.779, -1.668, 10.104], [-5.297, 7.507, 10.104], [-7.705, 5.004, 10.104], [-2.408, 4.726, 8.551], [-4.816, 2.224, 8.551], [-1.445, 1.39, 8.551], [-7.223, -0.278, 8.551], [-3.852, -1.112, 8.551], [-3.371, 8.063, 8.551], [-6.26, -3.614, 8.551], [-5.779, 5.56, 8.551], [-8.186, 3.058, 8.551], [-7.705, -2.224, 7.0], [-2.889, 2.78, 7.0], [-6.742, -5.56, 7.0], [-5.297, 0.278, 7.0], [-1.926, -0.556, 7.0], [-8.668, 1.112, 7.0], [-4.334, -3.058, 7.0], [-3.852, 6.116, 7.0], [-6.26, 3.614, 7.0]]}, "structure_after_dft": {"cell_A": [[-2.889, 10.009, 0.0], [-7.223, -7.507, 0.0], [0.0, 0.0, 33.771]], "symbols": ["Mo", "N", "Si", "N", "N", "Si", "N", "Mo", "N", "Si", "N", "N", "Si", "N", "Mo", "N", "Si", "N", "N", "Si", "N", "Mo", "N", "Si", "N", "N", "Si", "N", "Mo", "N", "Si", "N", "N", "Si", "N", "Mo", "N", "Si", "N", "N", "Si", "N", "Mo", "N", "Si", "N", "N", "Si", "N", "Mo", "N", "Si", "N", "N", "Si", "N", "Mo", "N", "Si", "N", "N", "Si", "N", "Mo", "N", "Si", "N", "N", "Si", "N", "Mo", "N", "Si", "N", "N", "Si", "N", "Mo", "N", "Si", "N", "N", "Si", "N", "Mo", "N", "Si", "N", "N", "Si", "N", "Se", "Se", "Se", "Se", "Se", "Se", "Se", "Se", "Se", "Ti", "Ti", "Ti", "Ti", "Ti", "Ti", "Ti", "Ti", "Ti", "Se", "Se", "Se", "Se", "Se", "Se", "Se", "Se", "Se", "Se", "Se", "Se", "Se", "Se", "Se", "Se", "Se", "Se", "Ti", "Ti", "Ti", "Ti", "Ti", "Ti", "Ti", "Ti", "Ti", "Se", "Se", "Se", "Se", "Se", "Se", "Se", "Se", "Se"], "positions_A": [[-9.154, 0.961, 23.236], [-9.153, 2.629, 24.478], [-9.153, 2.628, 26.213], [-7.709, 1.794, 26.71], [-9.155, 2.629, 21.99], [-9.156, 2.628, 20.255], [-7.712, 1.795, 19.763], [-10.598, 3.463, 23.233], [-10.597, 5.131, 24.477], [-10.598, 5.131, 26.213], [-9.153, 4.297, 26.709], [-10.598, 5.131, 21.987], [-10.598, 5.131, 20.252], [-9.155, 4.296, 19.756], [-12.042, 5.964, 23.234], [-12.042, 7.632, 24.48], [-12.043, 7.633, 26.214], [-10.598, 6.798, 26.71], [-12.042, 7.632, 21.993], [-12.041, 7.633, 20.26], [-10.597, 6.802, 19.762], [-7.709, 3.463, 23.232], [-7.709, 5.13, 24.476], [-7.709, 5.13, 26.212], [-6.264, 4.296, 26.709], [-7.709, 5.13, 21.985], [-7.709, 5.13, 20.248], [-6.262, 4.295, 19.756], [-9.153, 5.965, 23.232], [-9.152, 7.632, 24.478], [-9.153, 7.632, 26.213], [-7.709, 6.798, 26.709], [-9.153, 7.634, 21.988], [-9.152, 7.635, 20.253], [-7.708, 6.8, 19.755], [-10.597, 8.467, 23.235], [-10.598, 10.135, 24.48], [-10.598, 10.135, 26.214], [-9.153, 9.3, 26.71], [-10.598, 10.136, 21.993], [-10.598, 10.137, 20.26], [-9.155, 9.305, 19.762], [-6.264, 5.964, 23.232], [-6.264, 7.632, 24.478], [-6.264, 7.632, 26.213], [-4.82, 6.798, 26.71], [-6.264, 7.633, 21.988], [-6.264, 7.632, 20.253], [-4.817, 6.796, 19.765], [-7.708, 8.467, 23.233], [-7.708, 10.135, 24.478], [-7.709, 10.135, 26.213], [-6.264, 9.301, 26.709], [-7.708, 10.136, 21.988], [-7.708, 10.136, 20.253], [-6.265, 9.3, 19.758], [-9.153, 10.969, 23.234], [-9.154, 12.638, 24.478], [-9.154, 12.637, 26.213], [-7.709, 11.803, 26.709], [-9.153, 12.637, 21.988], [-9.154, 12.637, 20.253], [-7.708, 11.804, 19.757], [-3.375, 5.964, 23.236], [-3.375, 7.633, 24.48], [-3.375, 7.633, 26.215], [-1.93, 6.798, 26.711], [-3.376, 7.632, 21.994], [-3.376, 7.632, 20.261], [-1.93, 6.8, 19.773], [-4.82, 8.467, 23.235], [-4.82, 10.135, 24.478], [-4.819, 10.135, 26.213], [-3.375, 9.301, 26.71], [-4.82, 10.135, 21.989], [-4.821, 10.134, 20.254], [-3.377, 9.298, 19.765], [-6.264, 10.969, 23.234], [-6.264, 12.637, 24.478], [-6.264, 12.637, 26.213], [-4.819, 11.803, 26.709], [-6.264, 12.636, 21.989], [-6.263, 12.636, 20.254], [-4.819, 11.802, 19.757], [-7.709, 13.471, 23.234], [-7.709, 15.139, 24.478], [-7.709, 15.139, 26.213], [-6.264, 14.305, 26.71], [-7.708, 15.138, 21.99], [-7.707, 15.137, 20.255], [-6.26, 14.305, 19.764], [-1.931, 6.672, 16.385], [-4.343, 4.171, 16.39], [-0.971, 3.332, 16.392], [-6.739, 1.668, 16.39], [-3.376, 0.836, 16.39], [-0.001, 0.004, 16.39], [-5.782, -1.671, 16.392], [-5.305, 7.514, 16.39], [-7.709, 5.006, 16.396], [-2.411, 4.727, 14.836], [-4.817, 2.226, 14.832], [-1.447, 1.392, 14.834], [-7.225, -0.277, 14.836], [-3.856, -1.109, 14.834], [-3.374, 8.066, 14.837], [-6.263, -3.614, 14.839], [-5.782, 5.563, 14.838], [-8.187, 3.06, 14.838], [-7.709, -2.226, 13.289], [-2.893, 2.78, 13.286], [-6.744, -5.561, 13.289], [-5.303, 0.278, 13.286], [-1.931, -0.557, 13.287], [-8.672, 1.113, 13.29], [-4.34, -3.059, 13.289], [-3.858, 6.118, 13.29], [-6.265, 3.617, 13.288], [-1.926, 6.672, 10.206], [-4.334, 4.17, 10.206], [-0.963, 3.336, 10.206], [-6.742, 1.668, 10.206], [-3.371, 0.834, 10.206], [0.0, 0.0, 10.206], [-5.779, -1.668, 10.206], [-5.297, 7.507, 10.206], [-7.705, 5.004, 10.206], [-2.408, 4.726, 8.659], [-4.816, 2.224, 8.659], [-1.445, 1.39, 8.659], [-7.223, -0.278, 8.659], [-3.852, -1.112, 8.659], [-3.371, 8.063, 8.659], [-6.26, -3.614, 8.659], [-5.779, 5.56, 8.659], [-8.186, 3.058, 8.659], [-7.705, -2.224, 7.103], [-2.889, 2.78, 7.103], [-6.742, -5.56, 7.103], [-5.297, 0.278, 7.103], [-1.926, -0.556, 7.103], [-8.668, 1.112, 7.103], [-4.334, -3.058, 7.103], [-3.852, 6.116, 7.103], [-6.26, 3.614, 7.103]]}}], "run_times": ["starting structure from the learned potential PET-MAD (145 atoms): 91 s on 16 vCPUs (AMD EPYC).", "r²SCAN+rVV10 relaxation in our DFT code (145 atoms): 1,555 s on 60 vCPUs (Intel Xeon).", "r²SCAN+rVV10 single point in our DFT code (145 atoms): 286 s on 60 vCPUs (Intel Xeon).", "r²SCAN+rVV10 single points on the whole and its two parts in our DFT code (145 atoms): 171 s on 60 vCPUs (AMD EPYC)."]}